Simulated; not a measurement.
{"series": "The residual resistivity of amorphous Ru–Al–O with about 10 at.% O", "what_changes": "the share of Al, in place of Ru", "about": "These values are gathered from the members' own records, and the series may have further members that aren't given here. A pair of members is compared in the methods that have both. The methods disagree on it if two put it in opposite orders, each by more than any stated margin, and it's otherwise too close to tell if one is within that margin. Signs are counted likewise. A percentage is null where the mean size is within the margin. Agreement between methods doesn't show that they're right.", "quantities": [{"quantity": "the residual resistivity, in µΩ·cm", "methods_and_checks": ["The Kubo–Greenwood formula on plane-wave DFT in VASP, with our own extrapolation from an added scattering rate η to none, in three glasses of about 140 atoms that a learned potential quenched, with their atoms at rest after relaxations by a learned potential and then PBEsol. The cells' scatter leaves a value unsure by several per cent or more, in all the methods alike, so close members' order is unsure. We haven't tested the size of the glass's cell, or the speed of its quench. This method missed its lab check on glasses. r²SCAN (or PBEsol, for one with moments) was off by a factor of 1.5 on average, where our limit for passing is 1.35, against the measured resistivities of 14 amorphous alloys of transition metals with Si, Al or N. It was too low for 12 of them, and sevenfold too low for the richest in Si. It also put two of Ti with Si in the wrong order, among three pairs that differ only in composition. All were of two elements, only one had N, and none had Cu, Ru, Rh, Ir, B, C, O or two transition metals."], "members": [{"member": "17.9 at.% Al", "note": "Its elements have begun to part, on the scale of the whole cell, so the value may depend on the cell's size. A glass began to crystallise in its first quench, and was cooled again faster.", "r²SCAN": 138.0, "PBEsol": 134.0, "LDA": 133.0}, {"member": "35.7 at.% Al", "note": "Its elements have begun to part, on the scale of the whole cell, so the value may depend on the cell's size.", "r²SCAN": 209.0, "PBEsol": 198.0, "LDA": 197.0}, {"member": "54.3 at.% Al", "note": "Above about 300 µΩ·cm, localisation and the functionals' too small gaps matter, so the true value may be far higher. Its elements have begun to part, on the scale of the whole cell, so the value may depend on the cell's size.", "r²SCAN": 346.0, "PBEsol": 318.0, "LDA": 315.0}], "agreement": {"margin": 10.0, "all methods": {"on_each_member's_sign": {"agree": 3, "disagree": 0}, "on_each_pair's_order": {"agree": 3, "disagree": 0}}, "PBEsol against r²SCAN": {"on_each_member's_sign": {"agree": 3, "disagree": 0}, "on_each_pair's_order": {"agree": 3, "disagree": 0}, "mean_difference": -14.3, "mean_absolute_difference_as_percent_of_the_mean_size": 6.2, "mean_absolute_difference_in_changes_between_members_as_percent_of_their_mean_size": 11.5}, "LDA against r²SCAN": {"on_each_member's_sign": {"agree": 3, "disagree": 0}, "on_each_pair's_order": {"agree": 3, "disagree": 0}, "mean_difference": -16.0, "mean_absolute_difference_as_percent_of_the_mean_size": 6.9, "mean_absolute_difference_in_changes_between_members_as_percent_of_their_mean_size": 12.5}}}]}